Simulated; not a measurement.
{"formula": "C3H6N2O", "space_group": "I4_1/a", "property": "refractive index and optical absorption", "method": {"name": "r²SCAN+rVV10 by independent particles, moved to HSE06's gap, without excitons, local fields, phonons or spin–orbit coupling", "program": "dft", "known_error": "In our tests on three crystals of molecules or rare-gas atoms the refractive index was 6 to 9% too high, partly because their relaxed cells are denser than the measured ones."}, "notes": ["Local fields, which are strong in a molecule or a molecular ion, would lower the index most along its bonds, and can halve the birefringence, though they hardly changed a carbonate's.", "The onsets rest on HSE06's gap, which is too narrow in such crystals, and leave out excitons, which lower a real edge and so take back much of that error, or reverse it. In our two tests, that gap lay 0.3 and 0.4 eV above the measured edge of absorption.", "The remaining notes are on the crystal's structure and ground state.", "In a crystal of molecules, the gap in r²SCAN+rVV10 was typically 35 to 45% narrower than by G₀W₀ in our tests."], "structure": {"origin_choice": 2, "cell": {"a": 7.516, "c": 13.039}, "sites": [["C", "8e", 0, 0.25, 0.3251], ["C", "16f", 0.0079, 0.1482, 0.7575], ["H", "16f", 0.0132, 0.5191, 0.893], ["H", "16f", 0.086, 0.4145, 0.7051], ["H", "16f", 0.1423, 0.1051, 0.736], ["O", "8e", 0, 0.25, 0.02], ["N", "16f", 0.0308, 0.3944, 0.8642]], "relaxed_in": "r²SCAN+rVV10", "starting_structure": "a measured one from the Crystallography Open Database"}, "values": {"refractive_index_at_long_wavelengths": 1.64, "electronic_permittivity": 2.7, "refractive_index_at_589_nm": 1.66, "refractive_index_at_589_nm_by_polarisation": {"across c": 1.62, "along c": 1.75}, "birefringence_at_long_wavelengths": 0.126, "birefringence_at_589_nm": 0.132, "abbe_number": 57, "onset_of_direct_absorption_at_1_per_μm_eV": 6.65, "onset_above_band_gap_eV": 0.09, "onset_of_direct_absorption_at_10_per_μm_eV": 6.8, "direct_absorption_at_589_nm_per_μm": 0, "efficiency_of_an_ideal_solar_cell_0.5_μm_thick_by_direct_absorption_percent": 0.0}, "ground_state": {"method": "r²SCAN+rVV10", "program": "dft", "energy_above_hull_meV_per_atom": 110, "magnetic_order": "none"}, "notes_on_the_results": {"notes": ["Every transition is moved up by 1.12 eV, which makes the least direct gap 6.64 eV, as in HSE06. The band gap in HSE06 is 6.56 eV, and without phonons nothing is absorbed between the two.", "The transition across r²SCAN+rVV10's least direct gap, at Γ, is forbidden or nearly so: its Kane energy 2|p|²/m is under 0.01 eV. The first transition at that point whose mean Kane energy is 1 eV or more lies 0.25 eV higher.", "The polarisations' onsets lie close together: their spread, from where one reaches 1 per μm to where all do, is 0.02 eV.", "Up to 14 eV, the mean ε₂, smoothed by 0.1 eV, has a peak of 3.5 at 8.0 eV."]}, "run_times": {"this_property": ["HSE06 single point with band energies (48 atoms, 16 k-points, bands at 3 k-points): 15 s on 16 vCPUs (AMD EPYC).", "r²SCAN+rVV10 single point with independent-particle optics (48 atoms, 4×4×4 k-mesh, 174 bands, k·p interpolation between the k-points): 19 s on 16 vCPUs (AMD EPYC).", "r²SCAN+rVV10 single point with independent-particle optics (48 atoms, 4×4×4 k-mesh, 1 k-point for the optics, 76 empty bands): 12 s on 16 vCPUs (AMD EPYC).", "Together these used 12 vCPU-minutes."]}}